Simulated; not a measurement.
{"material": "amorphous SiO₂/largely crystalline HfO₂ with an oxide layer of 50% Ge and 50% La, at 3.6×10¹⁴ cations/cm²", "family": "thinner and thicker dipole layers between amorphous silica and largely crystalline hafnia", "design": {"dopant": "La", "codopant": "Ge", "share": 50, "cations": 4}, "added_cations_1e14_per_cm2": {"Ge": 1.81, "La": 1.81}, "method": "Learned potentials made this structure. NEP89 quenched the two films, and PET-MAD relaxed them, and then, with every mass set to 25 u, melted the middle of the stack at 5000 K, held it at 3200 K for 4.5 ps, cooled it to 1400 K in 9 ps and then to 100 K, and relaxed it. r²SCAN at 500 eV (PAW, Γ point, dipole correction) then relaxed it for up to 12 steps, towards 0.12 eV/Å. Atoms tagged 0 stayed where the potentials put them, and those tagged 2 moved as one body. The undoped stacks' and crystalline oxides' values were calculated beforehand in the DFT code, with the same PAW files. A threshold shift is the vacuum step of a blank, which is the same stack with a layer of HfO₂, less this stack's. The blank's layer has as many cations as this one. What HSE06 adds to the blank is taken from a blank with eight. No cell was tested for whether bonds still join the silica to the hafnia.", "check_against_measurements": "At this dose the method failed its check. With La, Al and Y, mean shifts from the blank were 0.165 V off, where predicting no shift gives 0.166, though the three came out in the measured order. From the stack with no layer, which wasn't the check's zero, they were 0.05 V off. The measured values were interpolated or scaled from other doses, and the other elements and quantities are unchecked at this one. No measured shift was compared for Ge. Measured with La alone, in other stacks: −55 mV for each 10¹⁴/cm² (Suarez-Segovia et al., IEEE Electron Device Letters), and −0.35 V from a cap of unknown dose (Sato et al., VLSI Symposium 2008).", "limits": "There is no silicon channel, gate metal or fixed charge, and the layer was put at the interface by hand. The potentials have no explicit long-range electrostatics. PET-MAD's energies favour large dipoles more than r²SCAN's do, so it probably exaggerates differences between layers. The slab's free faces can set its gap. The melt's height is fixed by an assumed volume for each oxide, which the added thickness mostly repeats.", "note": "This is one small glass. Its step scatters from glass to glass by 0.6 to 1.2 V, depending on the layer, so only the mean of many is a prediction. A state's shares are as the DFT code divides it among the atoms, and another division would give other shares.", "zero_of_the_shifts": "The blank only adds HfO₂ to HfO₂, which should shift nothing, yet its vacuum step lies 0.21 ± 0.05 V from that of the stack with no layer, for an unknown cause. So the zero of these shifts is unsure by about that much, and those from the blank were mostly more negative than the measured ones.", "threshold_shift_of_all_cells_V": {"mean": -0.225, "standard_error": 0.069, "cells": 127, "mean_from_the_stack_with_no_layer": -0.007}, "r2SCAN": {"vacuum_step_hafnia_less_silica_eV": -1.766, "slab_gap_eV": 4.159, "highest_filled_state_shares": {"O": 0.95, "Si": 0.04, "Hf": 0.0, "La": 0.01, "Ge": 0.0}, "lowest_empty_state_shares": {"O": 0.39, "Si": 0.0, "Hf": 0.61, "La": 0.0, "Ge": 0.0}, "threshold_shift_V": 0.496, "largest_force_left_eV_per_angstrom": 0.071, "dopants": {"Ge": {"effective_coordination_number": 3.95, "oxygen_bond_angstrom": 1.744, "share_of_its_oxygens_on_Si": 0.75, "share_of_its_oxygens_on_Hf": 0.12}, "La": {"effective_coordination_number": 3.07, "oxygen_bond_angstrom": 2.282, "share_of_its_oxygens_on_Si": 0.71, "share_of_its_oxygens_on_Hf": 0.29}}, "Si_O_Si_bridges": 39, "oxygens_on_one_Si": 18, "O_O_bonds": 0}, "structure_from_the_learned_potentials": {"cell_angstrom": [10.5, 10.5, 28.0], "elements": "O O Si Si O O O O O Si O O O Si Si Si O O Si O Si O O Si O Si O Si O O O O O O O Si Si O Si O Si Si Si O O O Si Si O Si O O O O Si O O Si O O O O O O Si O O O O O Si O Hf O O O O Hf Hf Hf O O O O O Hf O Hf O Hf O O O O Hf Hf O O Hf O O O Hf Hf Hf O O O O Hf O O Hf O O Hf Hf O O O O O O O O Hf O Hf O O O O Hf O O O Hf Hf O Hf O O Hf O O O O La O La O O Ge Ge O", "tags": "01011100010100111110101100111011011000000010000101000001101110110101001122121222111121212111222212121112122211222112112212211112111212212221121211111111111", "positions_angstrom": [[4.548, 9.423, 6.33], [9.911, 3.601, 9.316], [1.286, 8.733, 8.939], [0.418, 3.503, 10.581], [5.188, 5.043, 14.104], [3.037, 1.017, 10.372], [8.358, 1.677, 8.5], [8.595, 7.397, 7.793], [8.01, 4.345, 7.605], [3.888, 7.022, 10.178], [7.079, 8.586, 5.84], [0.604, 1.917, 10.976], [4.397, 6.359, 8.716], [4.321, 5.8, 7.22], [5.36, 8.645, 12.241], [4.979, 6.605, 14.55], [8.814, 8.313, 10.349], [9.142, 5.422, 16.072], [9.869, 9.302, 14.372], [0.946, 1.65, 8.482], [9.345, 7.221, 9.23], [2.76, 8.645, 8.251], [5.853, 1.236, 9.737], [5.019, 0.502, 14.245], [8.089, 6.135, 5.614], [7.242, 4.876, 6.26], [9.194, 0.242, 14.81], [4.321, 1.841, 9.804], [4.624, 7.527, 13.21], [6.336, 0.711, 5.358], [6.964, 8.77, 12.276], [2.469, 7.67, 10.6], [6.229, 2.314, 7.397], [4.997, 8.133, 10.734], [3.014, 3.864, 12.737], [0.662, 1.818, 6.871], [0.393, 9.435, 6.264], [3.767, 2.085, 8.332], [6.037, 2.273, 5.8], [2.039, 2.406, 6.295], [8.977, 3.139, 8.069], [6.831, 1.205, 8.398], [1.442, 0.972, 9.925], [0.237, 0.528, 5.965], [6.647, 10.227, 7.777], [4.456, 2.57, 5.659], [3.451, 2.866, 6.914], [8.409, 8.13, 11.919], [1.895, 8.942, 5.822], [3.319, 4.222, 11.182], [9.952, 2.892, 6.786], [6.951, 3.549, 5.288], [3.434, 4.455, 7.196], [9.718, 8.455, 5.671], [8.378, 7.651, 6.206], [4.454, 3.214, 10.63], [1.929, 4.085, 10.335], [3.227, 8.516, 6.677], [9.491, 8.954, 12.795], [7.828, 3.225, 14.964], [3.816, 0.277, 15.311], [3.613, 6.975, 6.35], [0.647, 3.688, 15.556], [3.943, 5.7, 11.158], [6.135, 9.835, 6.279], [8.806, 5.821, 9.83], [0.512, 7.299, 9.115], [8.938, 4.122, 18.51], [0.296, 9.447, 7.877], [5.799, 5.492, 6.654], [0.168, 5.207, 15.472], [1.121, 9.9, 10.098], [1.512, 0.124, 21.182], [5.347, 8.878, 20.703], [0.973, 9.176, 14.331], [0.144, 0.128, 22.655], [1.384, 7.062, 19.056], [9.349, 1.873, 22.283], [1.511, 7.124, 21.181], [9.349, 8.872, 22.285], [5.112, 2.091, 13.638], [9.135, 8.232, 15.367], [1.812, 8.867, 17.16], [9.003, 1.988, 17.141], [5.392, 7.127, 22.661], [7.898, 7.141, 16.443], [8.204, 0.123, 22.711], [5.36, 5.513, 18.556], [2.624, 1.874, 20.899], [10.301, 5.471, 18.609], [6.527, 1.86, 16.985], [4.803, 10.06, 12.878], [0.144, 7.126, 22.656], [8.204, 3.624, 22.71], [4.096, 8.872, 22.286], [6.76, 7.124, 21.187], [4.32, 10.266, 18.171], [0.096, 5.38, 20.698], [2.765, 0.262, 17.018], [7.872, 1.874, 20.899], [3.558, 6.836, 15.376], [9.463, 10.244, 17.926], [7.743, 3.622, 16.902], [1.511, 3.624, 21.182], [5.764, 8.899, 18.595], [8.203, 7.123, 22.712], [5.392, 0.126, 22.66], [7.873, 5.375, 20.898], [3.523, 2.122, 17.835], [5.327, 1.722, 18.565], [7.874, 8.873, 20.899], [5.392, 3.626, 22.661], [4.096, 5.373, 22.287], [0.646, 6.122, 14.26], [1.076, 3.592, 18.853], [4.097, 1.872, 22.288], [7.951, 0.331, 16.449], [6.629, 7.087, 19.121], [0.097, 8.878, 20.699], [5.346, 5.378, 20.704], [4.358, 7.448, 18.164], [0.144, 3.625, 22.654], [2.951, 3.625, 22.71], [7.104, 9.002, 17.088], [1.253, 1.612, 16.947], [10.457, 1.693, 18.463], [3.51, 5.064, 17.8], [6.761, 0.123, 21.188], [6.64, 0.19, 19.136], [6.144, 3.615, 18.968], [6.678, 5.401, 17.062], [2.952, 0.123, 22.71], [2.704, 6.964, 17.233], [0.096, 1.879, 20.697], [2.625, 8.874, 20.895], [1.284, 0.13, 19.072], [9.348, 5.374, 22.284], [6.76, 3.624, 21.187], [5.345, 1.879, 20.703], [2.186, 3.543, 16.966], [9.385, 7.26, 18.137], [2.951, 7.124, 22.709], [0.227, 8.842, 18.545], [2.624, 5.374, 20.897], [10.25, 4.37, 11.78], [3.441, 3.379, 15.482], [6.533, 0.305, 14.787], [7.752, 2.092, 13.243], [1.075, 5.65, 16.896], [1.89, 7.555, 13.084], [6.322, 7.183, 15.18], [7.577, 3.827, 11.764], [4.2, 3.596, 13.994], [8.655, 5.109, 11.435], [8.431, 6.571, 12.391]]}, "structure_after_r2SCAN": {"cell_angstrom": [10.5, 10.5, 28.0], "elements": "O O Si Si O O O O O Si O O O Si Si Si O O Si O Si O O Si O Si O Si O O O O O O O Si Si O Si O Si Si Si O O O Si Si O Si O O O O Si O O Si O O O O O O Si O O O O O Si O Hf O O O O Hf Hf Hf O O O O O Hf O Hf O Hf O O O O Hf Hf O O Hf O O O Hf Hf Hf O O O O Hf O O Hf O O Hf Hf O O O O O O O O Hf O Hf O O O O Hf O O O Hf Hf O Hf O O Hf O O O O La O La O O Ge Ge O", "tags": "01011100010100111110101100111011011000000010000101000001101110110101001122121222111121212111222212121112122211222112112212211112111212212221121211111111111", "positions_angstrom": [[4.548, 9.423, 6.33], [9.911, 3.594, 9.314], [1.286, 8.733, 8.939], [0.405, 3.503, 10.587], [5.436, 5.082, 13.738], [3.042, 1.083, 10.402], [8.358, 1.677, 8.5], [8.595, 7.397, 7.793], [8.01, 4.345, 7.605], [3.935, 7.066, 10.13], [7.079, 8.586, 5.84], [0.594, 1.916, 10.974], [4.397, 6.359, 8.716], [4.321, 5.8, 7.22], [5.531, 8.724, 12.032], [5.26, 6.609, 14.278], [8.867, 8.339, 10.267], [9.47, 5.392, 15.803], [10.108, 9.353, 14.171], [0.946, 1.65, 8.482], [9.362, 7.211, 9.199], [2.76, 8.645, 8.251], [5.853, 1.253, 9.736], [5.238, 0.555, 13.954], [8.089, 6.135, 5.614], [7.242, 4.876, 6.26], [9.39, 0.274, 14.561], [4.33, 1.884, 9.802], [4.86, 7.609, 13.025], [6.336, 0.711, 5.358], [7.124, 8.88, 12.127], [2.536, 7.762, 10.542], [6.229, 2.314, 7.397], [5.105, 8.158, 10.569], [3.118, 3.822, 12.682], [0.662, 1.818, 6.871], [0.393, 9.435, 6.264], [3.767, 2.085, 8.332], [6.037, 2.273, 5.8], [2.039, 2.406, 6.295], [8.977, 3.139, 8.069], [6.831, 1.205, 8.398], [1.456, 0.985, 9.924], [0.237, 0.528, 5.965], [6.647, 10.227, 7.777], [4.456, 2.57, 5.659], [3.451, 2.866, 6.914], [8.533, 8.143, 11.838], [1.895, 8.942, 5.822], [3.316, 4.272, 11.139], [9.952, 2.892, 6.786], [6.951, 3.549, 5.288], [3.434, 4.455, 7.196], [9.718, 8.455, 5.671], [8.378, 7.651, 6.206], [4.464, 3.324, 10.507], [1.897, 4.129, 10.347], [3.227, 8.516, 6.677], [9.689, 8.933, 12.636], [8.098, 3.233, 14.698], [4.045, 0.317, 15.022], [3.613, 6.975, 6.35], [1.034, 3.7, 15.173], [3.892, 5.775, 11.16], [6.135, 9.835, 6.279], [8.837, 5.817, 9.798], [0.512, 7.299, 9.115], [9.213, 4.082, 18.217], [0.296, 9.447, 7.877], [5.799, 5.492, 6.654], [0.481, 5.2, 15.154], [1.141, 9.915, 10.087], [1.81, 0.089, 20.828], [5.644, 8.844, 20.349], [1.208, 9.348, 14.132], [0.441, 0.093, 22.301], [1.673, 7.029, 18.727], [9.647, 1.839, 21.928], [1.809, 7.089, 20.827], [9.647, 8.838, 21.931], [5.353, 2.119, 13.337], [9.452, 8.263, 15.189], [2.085, 8.811, 16.833], [9.227, 1.943, 16.871], [5.69, 7.092, 22.307], [8.187, 7.1, 16.174], [8.501, 0.089, 22.357], [5.643, 5.479, 18.224], [2.922, 1.839, 20.545], [10.582, 5.416, 18.263], [6.744, 1.832, 16.645], [4.936, 10.136, 12.596], [0.442, 7.092, 22.302], [8.501, 3.59, 22.355], [4.394, 8.838, 21.932], [7.058, 7.09, 20.833], [4.601, 10.228, 17.807], [0.394, 5.345, 20.344], [2.99, 0.229, 16.72], [8.169, 1.84, 20.545], [3.856, 6.793, 15.132], [9.743, 10.216, 17.618], [7.981, 3.571, 16.628], [1.809, 3.59, 20.828], [6.027, 8.866, 18.258], [8.501, 7.088, 22.358], [5.69, 0.091, 22.306], [8.17, 5.34, 20.544], [3.733, 2.059, 17.587], [5.569, 1.677, 18.229], [8.172, 8.839, 20.545], [5.69, 3.591, 22.307], [4.394, 5.339, 21.933], [0.911, 6.188, 13.989], [1.362, 3.559, 18.519], [4.394, 1.838, 21.934], [8.156, 0.302, 16.179], [6.937, 7.057, 18.764], [0.395, 8.844, 20.345], [5.644, 5.344, 20.35], [4.642, 7.403, 17.884], [0.441, 3.591, 22.3], [3.249, 3.59, 22.355], [7.369, 8.959, 16.772], [1.5, 1.602, 16.588], [10.738, 1.66, 18.118], [3.774, 5.034, 17.548], [7.059, 0.088, 20.834], [6.923, 0.165, 18.777], [6.437, 3.571, 18.614], [6.949, 5.369, 16.732], [3.249, 0.089, 22.356], [2.987, 6.923, 16.966], [0.394, 1.844, 20.343], [2.923, 8.84, 20.541], [1.588, 0.095, 18.714], [9.646, 5.339, 21.93], [7.058, 3.59, 20.833], [5.643, 1.845, 20.349], [2.493, 3.52, 16.649], [9.667, 7.217, 17.855], [3.248, 7.089, 22.355], [0.494, 8.801, 18.191], [2.922, 5.34, 20.543], [10.175, 4.296, 11.801], [3.938, 3.392, 15.341], [6.747, 0.307, 14.483], [8.044, 2.066, 12.978], [1.38, 5.614, 16.582], [2.177, 7.706, 12.942], [6.623, 7.158, 14.894], [7.526, 3.842, 11.601], [4.479, 3.615, 13.757], [8.628, 5.12, 11.391], [8.456, 6.597, 12.34]]}, "run_times": ["melt and quench of 2 cells with the learned potential PET-MAD, 64 runs (155 atoms): 2,180 to 5,433 s each on 4 vCPUs (AMD EPYC, Intel Xeon).", "r²SCAN relaxation, 128 runs (155 atoms): 104 to 811 s each on 16 vCPUs (AMD EPYC, Intel Xeon).", "HSE06 single point, 4 runs (155 atoms): 494 to 588 s each on 16 vCPUs (AMD EPYC)."]}